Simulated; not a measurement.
{"title": "SiH₃* + H* → SiH₂* + H₂(g), at two bonded surface atoms (Ga–H and N–SiH₃) on GaN(10-10)", "sort": "elimination from an adsorbed fragment", "process": "epitaxy on GaN from the vapour, or its doping, pretreatment or contamination", "equation": "SiH₃* + H* → SiH₂* + H₂(g)", "surface": "GaN(10-10): the unreconstructed m-plane. It is clean but for the reacting site. The site is two bonded surface atoms (Ga and N), of which the first bears H and the second SiH₃. In the equation, * marks a group on the surface.", "series": [{"series": "elimination from an adsorbed fragment, as the reaction changes (crystal: GaN; face: (10-10); cover of the other sites: none; site: two bonded surface atoms; group's atom: the anion)", "what_changes": "the reaction", "here": "SiH₃* + H* → SiH₂* + H₂(g), at two bonded surface atoms (Ga–H and N–SiH₃)"}, {"series": "elimination from an adsorbed fragment, as the crystal changes (reaction: SiH₃* + H* → SiH₂* + H₂(g); face: (10-10); cover of the other sites: none; site: two bonded surface atoms; group's atom: the anion)", "what_changes": "the crystal", "here": "GaN, at two bonded surface atoms (Ga–H and N–SiH₃)"}], "method": {"slab": "The slab has 6 atomic layers, and was built at the bulk's r²SCAN+rVV10 lattice constants. Its lowest two layers are held, as is the underside's ending of H. The top's reconstruction and cover were chosen, and weren't tested against others. For this record DFT relaxed all but the 48 held atoms of the slab's 117 (Ga₄₈SiN₄₈H₂₀), in a periodic cell of 12.71 by 10.35 Å at 90° (1.32 nm²) that is 22.5 Å high.", "dft": "Plane-wave PAW DFT in our DFT code, with a cutoff of 510 eV (around which the plane waves fade out), a 2×2 mesh of k-points shifted from Γ by 0.5 and 0.5 of a step, Gaussian smearing of 0.02 eV and a dipole correction. Each gas is one molecule in a box, at the same cutoff. Structures were converged on r²SCAN+rVV10's own forces, to 0.03 eV/Å unless a doubt says otherwise, by our optimiser, in which a learned potential only chooses the next point. Each energy is then a single point with a search for lower electronic states, magnetic ones included. The values in HSE06-D3(BJ), rev-vdW-DF2, RPBE and ωB97M-V are such single points on r²SCAN+rVV10's structures, and not those methods' own minima or saddles. RPBE has no dispersion term, so can put a state that dispersion binds, as it does a large adsorbed molecule, far too high.", "search": "Paths were searched with the potential PET-MAD (PET-MAD-S 1.6, learned from r²SCAN without spin), with D3(BJ) added. From 3 choices of reacting atoms it relaxed 105 poses with the bonds half made, tried to climb from 11 of them to saddles, and drove the bonds from 10 other starts, and found 18 paths, repeats included. One of the lowest paths was then tried in DFT. Each saddle has a negative curvature in DFT, and was followed down on both sides. A lower path, or another reaction altogether, may exist.", "zero_point_terms": "They are harmonic, from the vibrations of 9 atoms at and around the reacting bonds, with all the others held. Each is for r²SCAN+rVV10's own states, and needn't suit a method whose value is between others."}, "known_errors": ["This sort of step hasn't been checked against measurements. Where 17 of our saddles' energies from the gas were set against experiments, mostly for small molecules on silicon and metals, r²SCAN+rVV10 was off by 0.38 eV on average (70% of their mean size), and too low in 16. On the same structures the error was 0.30 eV (55%) in rev-vdW-DF2, 0.28 eV (51%) in RPBE.", "In 94 random steps of this kind, a second search with two to four times the tries found a path more than 0.1 eV lower, or one with no barrier, in 6, where barriers averaged 1.0 eV. Six slower ones hadn't ended, and neither search can find a mechanism that wasn't among its routes.", "On our structures, mostly of non-metals, VASP's single points repeated 133 of r²SCAN+rVV10's barriers to 0.008 eV on average (1% of their mean size), and 159 reaction energies to 0.012 eV (1%). A finer k-mesh moved such values by under 0.01 eV on average (under 1%), and by 0.17 eV at most.", "Energies are electronic ones, extrapolated to no smearing, with no zero-point, thermal or entropy terms and no spin–orbit coupling. They hold for this slab and coverage, and the slab's size wasn't varied for this case."], "doubts": ["Some of these results are doubtful; see the notes after them."], "reacting_bonds": {"site_and_mechanism": "the group's H leaves with the other site's H", "bonds_to_form": ["H117–H113"], "bonds_to_break": ["Si114–H117", "Ga2–H113"]}, "outcome": "One saddle was found on the path. The path's largest rise is from the surface before the step to the products apart.", "values": [{"quantity": "barrier", "definition": "The energy of the saddle less that of the surface before the step.", "eV": {"r²SCAN+rVV10": 2.16, "HSE06-D3(BJ)": 2.14, "rev-vdW-DF2": 1.95, "RPBE": 1.96, "ωB97M-V": 2.28}, "agreement": "The slab's 4 methods with dispersion span 0.33 eV, or 15% of r²SCAN+rVV10's value.", "zero_point_term_to_add_eV": {"r²SCAN+rVV10": -0.09}}, {"quantity": "reverse barrier", "definition": "The energy of the saddle less that of the path's end.", "eV": {"r²SCAN+rVV10": 0.05, "HSE06-D3(BJ)": 0.07, "rev-vdW-DF2": 0.05, "RPBE": 0.05, "ωB97M-V": 0.17}, "agreement": "The slab's 4 methods with dispersion span 0.12 eV.", "zero_point_term_to_add_eV": {"r²SCAN+rVV10": -0.02}}, {"quantity": "largest rise", "definition": "Each method's own largest rise from one state to a later one, between the reactants and the products, among the states that it calculated. In r²SCAN+rVV10 it's from the surface before the step to the products apart.", "eV": {"r²SCAN+rVV10": 2.38, "HSE06-D3(BJ)": 2.36, "rev-vdW-DF2": 2.09, "RPBE": 1.96, "ωB97M-V": 2.38}, "agreement": "The slab's 4 methods with dispersion span 0.29 eV, or 12% of r²SCAN+rVV10's value.", "zero_point_term_to_add_eV": {"r²SCAN+rVV10": -0.19}}, {"quantity": "reaction energy", "definition": "The energy of the products apart less that of the surface before the step. It's negative where the step releases energy. The surface after was relaxed from this path's end, and may not be in its lowest form.", "eV": {"r²SCAN+rVV10": 2.38, "HSE06-D3(BJ)": 2.36, "rev-vdW-DF2": 2.09, "RPBE": 1.91, "ωB97M-V": 2.38}, "agreement": "The slab's 4 methods with dispersion agree on the sign, and span 0.29 eV, or 12% of r²SCAN+rVV10's value. RPBE, without dispersion, has the same sign as r²SCAN+rVV10.", "zero_point_term_to_add_eV": {"r²SCAN+rVV10": -0.19}}, {"quantity": "reaction energy to the lowest product found", "definition": "The same equation's energy, to the lowest product of a separate search over sites and conformers, which a learned potential proposed and DFT relaxed. No path to that product was calculated. This case's series take this value. Its route or site, before it relaxed: the group's H leaves with the other site's H. In it Ga2 is bonded to N22, N23 and N6; Si114 is bonded to H116, H117, N6 and Ga10.", "eV": {"r²SCAN+rVV10": 1.34, "HSE06-D3(BJ)": 1.34, "rev-vdW-DF2": 1.11, "RPBE": 0.85, "ωB97M-V": 1.4}, "agreement": "The slab's 4 methods with dispersion agree on the sign, and span 0.29 eV, or 22% of r²SCAN+rVV10's value. RPBE, without dispersion, has the same sign as r²SCAN+rVV10."}, {"quantity": "reaction energy before anything leaves", "definition": "The energy of the path's end less that of the surface before the step.", "eV": {"r²SCAN+rVV10": 2.11, "HSE06-D3(BJ)": 2.07, "rev-vdW-DF2": 1.9, "RPBE": 1.9, "ωB97M-V": 2.11}, "agreement": "The slab's 4 methods with dispersion agree on the sign, and span 0.21 eV, or 10% of r²SCAN+rVV10's value. RPBE, without dispersion, has the same sign as r²SCAN+rVV10.", "zero_point_term_to_add_eV": {"r²SCAN+rVV10": -0.08}}, {"quantity": "desorption energy of what leaves", "definition": "The energy of the products apart less that of the path's end. It includes the surface's relaxation afterwards, and no barrier to it was searched for.", "eV": {"r²SCAN+rVV10": 0.26, "HSE06-D3(BJ)": 0.28, "rev-vdW-DF2": 0.19, "RPBE": 0.01, "ωB97M-V": 0.26}, "agreement": "The slab's 4 methods with dispersion agree on the sign, and span 0.09 eV, or 35% of r²SCAN+rVV10's value.", "zero_point_term_to_add_eV": {"r²SCAN+rVV10": -0.12}}], "rate_constants": {"about": "log₁₀ of rates in s⁻¹ over one saddle at one site, by harmonic transition-state theory. Each takes its method's energies, and r²SCAN+rVV10's quantum vibrations of the atoms that the zero-point terms cover, with those under 50 cm⁻¹ raised to that. The spread is that of the methods with dispersion. It isn't the whole error, since tunnelling, other paths, anharmonic motion and the other atoms' entropy are left out. None is given where a barrier is too low for the theory, or from a molecule that the method binds by under 3kT. They haven't been checked against measurements, and aren't rates of growth or etching.", "tables": [{"of": "From the surface before the step over the saddle. The products lie above this saddle, so the whole step can be far slower.", "rates": [{"celsius": 700, "log10_per_second": {"r²SCAN+rVV10": 2.6, "HSE06-D3(BJ)": 2.6, "rev-vdW-DF2": 3.6, "RPBE": 3.6, "ωB97M-V": 1.9}, "spread_in_decades": 1.7}, {"celsius": 900, "log10_per_second": {"r²SCAN+rVV10": 4.4, "HSE06-D3(BJ)": 4.5, "rev-vdW-DF2": 5.3, "RPBE": 5.3, "ωB97M-V": 3.9}, "spread_in_decades": 1.4}, {"celsius": 1100, "log10_per_second": {"r²SCAN+rVV10": 5.8, "HSE06-D3(BJ)": 5.8, "rev-vdW-DF2": 6.6, "RPBE": 6.5, "ωB97M-V": 5.3}, "spread_in_decades": 1.3}]}]}, "notes": ["HSE06-D3(BJ)'s values are less sure, since the program warned of the path's end and the surface after the step (dispersion reference change)."], "states": {"about": "All of these are r²SCAN+rVV10's, unless a key names another method. An atom's number is its place in the cell, and a bonded neighbour is any atom within about 1.3 times the sum of the covalent radii, which at a saddle can be a mere contact. Energies count from the surface before the step, with any arriving gas far away. An imaginary wavenumber is from DFT's curvature along a direction that the optimiser's model gave, so its size is a lower limit. Stiff vibrations are the harmonic ones above 1300 cm⁻¹, of the atoms around the reacting bonds alone. A slab's gap and edges are those of the whole thin slab at its k-points, surface states and underside included, so they aren't the material's own. Those points omit Γ, so they can overstate even the slab's gap, and serve only to compare states. Where a molecule has no bound empty level, its LUMO is a state of its box. The dipole is the whole cell's, and is positive where its positive end is on top.", "in_order": [{"state": "the surface before the step", "is": "a minimum", "energy_eV": 0.0, "lengths_Å": {"H117–H113": 3.13, "Si114–H117": 1.48, "Ga2–H113": 1.55}, "stiff_vibrations_per_cm": [1835, 1960, 2248, 2261], "bonded_neighbours_Å": {"Ga2": "H113 1.55, N23 1.96, N22 1.96, N6 2.03", "H113": "Ga2 1.55", "Si114": "H117 1.48, H116 1.48, H115 1.55, N6 1.73", "H117": "Si114 1.48"}, "bader_charges_e": {"Ga2": 1.51, "H113": -0.39, "Si114": 2.87, "H117": -0.68}, "gap_eV": {"r²SCAN+rVV10": 2.65, "HSE06-D3(BJ)": 3.5}, "band_edges_from_the_vacuum_eV": {"r²SCAN+rVV10": {"highest_filled": -5.71, "lowest_empty": -3.06}, "HSE06-D3(BJ)": {"highest_filled": -6.15, "lowest_empty": -2.65}}, "dipole_e_Å": 0.21}, {"state": "the path's start", "is": "a minimum", "energy_eV": 0.0, "lengths_Å": {"H117–H113": 3.14, "Si114–H117": 1.48, "Ga2–H113": 1.55}}, {"state": "the saddle", "is": "a saddle", "energy_eV": 2.16, "lengths_Å": {"H117–H113": 0.8, "Si114–H117": 2.33, "Ga2–H113": 2.04}, "angles_deg": {"Si114–H117–H113": 148, "Ga2–H113–H117": 98}, "imaginary_wavenumber_per_cm": 234, "stiff_vibrations_per_cm": [1562, 2011, 3388], "bonded_neighbours_Å": {"Ga2": "N22 1.89, N23 1.89, N6 1.90", "H113": "H117 0.80", "Si114": "H116 1.52, H115 1.64, N6 1.85", "H117": "H113 0.80"}, "bader_charges_e": {"Ga2": 1.61, "H113": -0.13, "Si114": 1.59, "H117": 0.08}, "gap_eV": {"r²SCAN+rVV10": 2.07, "HSE06-D3(BJ)": 2.76}, "dipole_e_Å": 0.03}, {"state": "the path's end", "is": "a minimum", "energy_eV": 2.11, "lengths_Å": {"H117–H113": 0.77, "Si114–H117": 3.29, "Ga2–H113": 2.24}, "stiff_vibrations_per_cm": [1549, 1973, 3979], "bonded_neighbours_Å": {"Ga2": "N23 1.88, N22 1.89, N6 1.89", "H113": "H117 0.77", "Si114": "H116 1.53, H115 1.67, N6 1.88", "H117": "H113 0.77"}, "bader_charges_e": {"Ga2": 1.64, "H113": 0.07, "Si114": 1.49, "H117": -0.06}, "gap_eV": {"r²SCAN+rVV10": 1.93, "HSE06-D3(BJ)": 2.66}, "dipole_e_Å": -0.01}, {"state": "the surface after the step", "is": "a minimum", "stiff_vibrations_per_cm": [1559, 1978], "bonded_neighbours_Å": {"Ga2": "N23 1.87, N22 1.88, N6 1.88", "Si114": "H116 1.53, H115 1.67, N6 1.88"}, "bader_charges_e": {"Ga2": 1.6, "Si114": 1.49}, "gap_eV": {"r²SCAN+rVV10": 1.74, "HSE06-D3(BJ)": 2.47}, "band_edges_from_the_vacuum_eV": {"r²SCAN+rVV10": {"highest_filled": -5.37, "lowest_empty": -3.63}, "HSE06-D3(BJ)": {"highest_filled": -5.69, "lowest_empty": -3.22}}, "dipole_e_Å": -0.1}, {"state": "the leaving gas", "is": "a molecule of H₂", "lengths_Å": {"H117–H113": 0.74}, "stiff_vibrations_per_cm": [4430], "bonded_neighbours_Å": {"H113": "H117 0.74", "H117": "H113 0.74"}, "bader_charges_e": {"H113": 0.0, "H117": 0.0}, "homo_lumo_gap_eV": {"r²SCAN+rVV10": 10.91, "HSE06-D3(BJ)": 11.48}}]}, "structures": {"about": "Positions in Å of the reacting groups and the atoms that hold them, with the vacuum along +z. The slab is periodic in its plane, so two bonded atoms may be printed a cell apart. The minima and saddles are r²SCAN+rVV10's.", "the path's start": "Ga2 4.77 2.53 14.04; N6 4.76 4.55 13.94; N22 3.21 1.93 13.01; N23 6.32 1.93 13.01; H113 4.77 2.18 15.55; Si114 4.76 5.22 15.53; H115 4.74 6.76 15.39; H116 3.54 4.92 16.31; H117 6.00 4.96 16.30", "the saddle": "Ga2 4.77 2.68 13.75; N6 4.75 4.57 13.94; N22 3.20 1.91 13.02; N23 6.34 1.91 13.01; H113 4.91 2.23 15.74; Si114 4.69 5.26 15.65; H115 5.15 6.79 15.32; H116 3.24 5.73 15.70; H117 4.98 2.98 16.01", "the path's end": "Ga2 4.77 2.68 13.70; N6 4.75 4.56 13.96; N22 3.20 1.91 13.00; N23 6.34 1.91 13.00; H113 4.78 1.28 15.45; Si114 4.74 5.26 15.70; H115 5.11 6.84 15.32; H116 3.27 5.71 15.71; H117 4.80 1.98 15.78"}, "notes_on_the_results": {"doubts": ["This path's product lies 1.0 eV above the lowest that was found in r²SCAN+rVV10, so the rise to it is this path's alone, and the step's may be far lower."]}, "run_times": ["relaxations with the learned potential PET-MAD and D3(BJ) (117 atoms): 51 s on 8 vCPUs (AMD EPYC).", "search for the step's paths with the learned potential PET-MAD and D3(BJ) (117 atoms): 1,528 s on 16 vCPUs (Intel Xeon).", "r²SCAN+rVV10 relaxation in our DFT code, with the learned potential PET-MAD choosing the steps, 4 runs (115 to 117 atoms): 78 to 198 s each on 16 vCPUs (AMD EPYC).", "r²SCAN+rVV10 single point in our DFT code, with a search for lower electronic states, 9 runs (115 to 117 atoms): 90 to 1,194 s each on 16 vCPUs (AMD EPYC, AMD EPYC 9755, Intel Xeon).", "r²SCAN+rVV10 search for saddles and their ends in our DFT code, with the learned potential PET-MAD choosing the steps (117 atoms): 1,051 s on 16 vCPUs (AMD EPYC).", "search for the lowest product with the learned potential PET-MAD and D3(BJ) (117 atoms): 160 s on 16 vCPUs (Intel Xeon).", "r²SCAN+rVV10 relaxation of a molecule in our DFT code, with the learned potential PET-MAD choosing the steps (2 atoms): 128 s on 8 vCPUs (Intel Xeon).", "r²SCAN+rVV10 single point of a molecule in our DFT code, with a search for lower electronic states (2 atoms): 93 s on 8 vCPUs (Intel Xeon).", "rev-vdW-DF2 single point in our DFT code, with a search for lower electronic states, 2 runs (115 to 117 atoms): 64 to 123 s each on 16 vCPUs (AMD EPYC, AMD EPYC 9755).", "RPBE single point in our DFT code, with a search for lower electronic states, 2 runs (115 to 117 atoms): 122 to 186 s each on 16 vCPUs (AMD EPYC 9755, Intel Xeon).", "HSE06-D3(BJ) single point in our DFT code, with a search for lower electronic states (115 atoms): 25 s on one H100.", "ωB97M-V single point in our DFT code, with a search for lower electronic states (115 atoms): 57 s on one H100.", "rev-vdW-DF2 single point of a molecule in our DFT code, with a search for lower electronic states (2 atoms): 90 s on 8 vCPUs (Intel Xeon).", "RPBE single point of a molecule in our DFT code, with a search for lower electronic states (2 atoms): 6 s on 8 vCPUs (AMD EPYC 9755).", "HSE06-D3(BJ) single point of a molecule in our DFT code, with a search for lower electronic states (2 atoms): 10 s on 8 vCPUs (AMD EPYC).", "ωB97M-V single point of a molecule in our DFT code, with a search for lower electronic states (2 atoms): 154 s on 8 vCPUs (Intel Xeon).", "HSE06-D3(BJ) single point in our DFT code, with a search for lower electronic states (117 atoms): 1,312 s on 16 vCPUs (AMD EPYC).", "ωB97M-V single point in our DFT code, with a search for lower electronic states (117 atoms): 3,809 s on 16 vCPUs (AMD EPYC).", "rev-vdW-DF2 single points on 3 structures in our DFT code, with a search for lower electronic states (117 atoms): 217 s on 16 vCPUs (AMD EPYC).", "RPBE single points on 3 structures in our DFT code, with a search for lower electronic states (117 atoms): 204 s on 16 vCPUs (AMD EPYC).", "HSE06-D3(BJ) single points on 3 structures in our DFT code, with a search for lower electronic states (117 atoms): 66 s on one H100.", "ωB97M-V single points on 3 structures in our DFT code, with a search for lower electronic states (117 atoms): 169 s on one H100.", "r²SCAN+rVV10 force constants by finite differences in our DFT code, 4 runs (115 to 117 atoms): 827 to 1,084 s each on 16 vCPUs (AMD EPYC).", "r²SCAN+rVV10 force constants by finite differences in our DFT code (2 atoms): 65 s on 8 vCPUs (Intel Xeon)."]}